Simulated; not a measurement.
{"series": "Capture at the levels of Ga_As–Si_As in zinc-blende GaAs", "what_changes": "the charge", "about": "These values are gathered from the members' own records, and the series may have further members that aren't given here. A pair of members is compared in the methods that have both. The methods disagree on it if two put it in opposite orders, each by more than any stated margin, and it's otherwise too close to tell if one is within that margin. Signs are counted likewise. A percentage is null where the mean size is within the margin. Agreement between methods doesn't show that they're right.", "quantities": [{"quantity": "the level above the valence band, in eV", "methods_and_checks": ["DFT, in supercells of 120 to 224 sites, with the screened hybrid HSE06, r²SCAN with 1/ε∞ of exact exchange (DD-r²SCAN), the middle-range hybrid HISS and plain r²SCAN. Each has its own band edges and its own curves, along the line between the two charges' minima. A small v is a vacancy. HSE06's levels passed their lab check, missing 55 measured ones, mostly in Si, Ge and GaN, by 0.13 eV on average (10% of the gap), while HISS's and r²SCAN's failed it. HSE06's differences within a host missed by 0.14 eV, nearly their own mean size, its only three in oxides were about 0.4 eV too shallow, and no gate oxide or silicon nitride was checked."], "members": [{"member": "(+1/0)", "note": "Its own record has further notes. It's outside the gap in r²SCAN.", "HSE06": 0.01, "DD-r²SCAN": 0.02, "HISS": 0.1}, {"member": "(0/-1)", "HSE06": 0.35, "DD-r²SCAN": 0.37}, {"member": "(-1/-2)", "note": "Its own record has further notes.", "HSE06": 0.88, "DD-r²SCAN": 0.8, "HISS": 1.05, "r²SCAN": 0.62}, {"member": "(-2/-3)", "note": "Its own record has further notes. It's outside the gap in r²SCAN.", "HSE06": 1.18, "DD-r²SCAN": 1.17, "HISS": 1.35, "r²SCAN": 0.97}]}, {"quantity": "the mean of the two charges' relaxation energies, in eV", "methods_and_checks": ["DFT, in supercells of 120 to 224 sites, with the screened hybrid HSE06, r²SCAN with 1/ε∞ of exact exchange (DD-r²SCAN), the middle-range hybrid HISS and plain r²SCAN. Each has its own band edges and its own curves, along the line between the two charges' minima. A small v is a vacancy. These missed their lab check: 20 in HSE06, mostly in GaN, were too large by 0.17 eV on average (53% of their mean), as an offset and not a factor, though changes within a host were good to 28%."], "members": [{"member": "(+1/0)", "note": "Its own record has further notes. HSE06's, DD-r²SCAN's and r²SCAN's rest on an extended curve."}, {"member": "(0/-1)"}, {"member": "(-1/-2)", "note": "Its own record has further notes."}, {"member": "(-2/-3)", "note": "Its own record has further notes."}]}, {"quantity": "the classical barrier to capturing an electron, in eV, where the level is in the gap and the curves give one under 2.5", "methods_and_checks": ["DFT, in supercells of 120 to 224 sites, with the screened hybrid HSE06, r²SCAN with 1/ε∞ of exact exchange (DD-r²SCAN), the middle-range hybrid HISS and plain r²SCAN. Each has its own band edges and its own curves, along the line between the two charges' minima. A small v is a vacancy. These missed their lab check: half of 16 in HSE06 were 0.12 to 2.3 eV where the measured activation energy is under 0.09, so a high one doesn't show that the real capture is slow."], "members": [{"member": "(+1/0)", "note": "Its own record has further notes. HSE06's and HISS's rest on an extended curve."}, {"member": "(0/-1)", "note": "HSE06's, DD-r²SCAN's, HISS's and r²SCAN's rest on an extended curve."}, {"member": "(-1/-2)", "note": "Its own record has further notes. HSE06's and HISS's rest on an extended curve.", "HSE06": 0.0, "DD-r²SCAN": 0.02, "HISS": 0.01, "r²SCAN": 0.02}, {"member": "(-2/-3)", "note": "Its own record has further notes.", "HSE06": 0.01, "DD-r²SCAN": 0.0, "HISS": 0.0}]}, {"quantity": "the classical barrier to capturing a hole, in eV, where the level is in the gap and the curves give one under 2.5", "methods_and_checks": ["DFT, in supercells of 120 to 224 sites, with the screened hybrid HSE06, r²SCAN with 1/ε∞ of exact exchange (DD-r²SCAN), the middle-range hybrid HISS and plain r²SCAN. Each has its own band edges and its own curves, along the line between the two charges' minima. A small v is a vacancy. These missed their lab check: half of 16 in HSE06 were 0.12 to 2.3 eV where the measured activation energy is under 0.09, so a high one doesn't show that the real capture is slow."], "members": [{"member": "(+1/0)", "note": "Its own record has further notes.", "HSE06": 0.05, "DD-r²SCAN": 0.04, "HISS": 0.02}, {"member": "(0/-1)", "note": "HSE06's, DD-r²SCAN's, HISS's and r²SCAN's rest on an extended curve.", "r²SCAN": 0.08}, {"member": "(-1/-2)", "note": "Its own record has further notes. HSE06's is not found, as the level stops moving."}, {"member": "(-2/-3)", "note": "Its own record has further notes. HSE06's, DD-r²SCAN's and HISS's rest on an extended curve."}]}]}